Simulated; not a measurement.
{"formula": "W2SeS3", "space_group": "P-6m2", "property": "lattice thermal conductivity", "of": {"temperature_K": 600}, "method": {"name": "the phonons' Boltzmann equation with three-phonon, four-phonon and isotope scattering, and wave-like tunnelling between branches, on forces from r²SCAN+rVV10", "program": "The DFT code, phono3py 4.13 and FourPhonon 1.3, with our own scripts for the force constants", "known_error": "In our test of r²SCAN+rVV10 near 300 K on 14 crystals of layers or chains, and none of molecules, it was typically a factor of 1.4 from the measured value, and mostly too high."}, "notes": ["Se and S are ordered here on sites with like surroundings, over which a real sample may mix them at random. The conductivity is the ordered model's. Scattering by disorder is left out, so the disordered alloy's may be several times lower, above all where it mixes unlike masses.", "The conductivity is a mean over directions, for the perfect lattice as it is at 0 K, whether or not that survives to this temperature.", "The force constants were fitted to the forces in 90 randomly displaced supercells, with Born charges found by perturbation theory with r²SCAN.", "Across weak bonds the value is the least sure: in three layered crystals, other random supercells moved it by 11 to 24%, and the ratio of the best direction to the worst by up to 37%.", "The strongest bonds set the cubic forces' share, which says little of a loosely held atom.", "The carriers' medians are weighted by the heat that each mode carries, and that of the free path needn't be the product of the other two. These medians follow whichever modes still carry the heat, so more scattering can raise them.", "The carriers' speed along a direction is only its part that way, and the figures that name no direction are of the mean.", "Branches are counted from the lowest at each wavevector.", "The phonons' mesh has 675 wavevectors, and a listed mode's share of the heat is that of all its equivalent wavevectors together. The modes nearest Γ also stand for the longer waves that the mesh misses, so their shares, and those of the lowest frequencies, depend on the mesh.", "The grains' walls are taken to scatter every phonon.", "Wavevectors q are in the reciprocal axes of the conventional cell.", "The values leave out spin–orbit coupling.", "The remaining notes are on the crystal's structure and ground state.", "With spin–orbit coupling a gap in r²SCAN+rVV10 is usually too narrow, so it needn't be nearer the real one than the gap without."], "caution": "Some of these results are doubtful; see the notes after them.", "values": {"conductivity_W_per_m_K": 48, "conductivity_by_axis_W_per_m_K": {"a": 72, "b": 72, "c": 0.67}, "isotopically_pure_conductivity_W_per_m_K": 54, "conductivity_in_100_nm_grains_W_per_m_K": 20, "lattice_thermal_diffusivity_mm2_per_s": 22, "isochoric_heat_capacity_MJ_per_m3_K": 2.13, "heat_carriers": {"median_free_path_nm": 150, "median_speed_km_per_s": 2.8, "median_lifetime_ps": 33, "percent_of_heat_capacity_that_carries_half_the_heat": 5.1}, "heat_carriers_along_the_best_direction": {"median_speed_km_per_s": 2.5, "median_lifetime_ps": 33, "percent_of_heat_capacity_that_carries_half_the_heat": 3.2}, "heat_carriers_along_the_worst_direction": {"median_speed_km_per_s": 1.3, "median_lifetime_ps": 56, "percent_of_heat_capacity_that_carries_half_the_heat": 0.04}, "frequency_below_which_heat_is_carried_cm-1": {"50%": 102, "90%": 142}, "percent_of_heat_by_frequency_cm-1": {"0 to 60": 18, "60 to 80": 15, "80 to 100": 16, "100 to 120": 22, "120 to 140": 18, "140 to 160": 7, "over 160": 4}, "percent_of_heat_by_branch": {"1": 5, "2": 5, "3": 7, "4": 7, "5": 6, "6": 9, "7 to 36": 60}, "modes_that_carry_the_most_heat": [{"branch": 10, "at": "q = (2/15, 1/15, 1/3)", "equivalent_wavevectors": 24, "frequency_cm-1": 108, "speed_km_per_s": 3.9, "lifetime_ps": 38, "percent_of_heat": 1.4}, {"branch": 12, "at": "q = (2/15, 1/15, 1/3)", "equivalent_wavevectors": 24, "frequency_cm-1": 109, "speed_km_per_s": 3.9, "lifetime_ps": 36, "percent_of_heat": 1.4}, {"branch": 11, "at": "q = (2/15, 1/15, 1/3)", "equivalent_wavevectors": 24, "frequency_cm-1": 109, "speed_km_per_s": 3.9, "lifetime_ps": 35, "percent_of_heat": 1.3}, {"branch": 10, "at": "q = (2/15, 0, 1/3)", "equivalent_wavevectors": 12, "frequency_cm-1": 87, "speed_km_per_s": 4.7, "lifetime_ps": 49, "percent_of_heat": 1.2}, {"branch": 9, "at": "q = (1/15, 0, 1/3)", "equivalent_wavevectors": 12, "frequency_cm-1": 43, "speed_km_per_s": 4.3, "lifetime_ps": 39, "percent_of_heat": 1.2}, {"branch": 11, "at": "q = (2/15, 0, 1/3)", "equivalent_wavevectors": 12, "frequency_cm-1": 87, "speed_km_per_s": 4.6, "lifetime_ps": 53, "percent_of_heat": 1.1}, {"branch": 10, "at": "q = (1/15, 0, 1/3)", "equivalent_wavevectors": 12, "frequency_cm-1": 46, "speed_km_per_s": 5.2, "lifetime_ps": 42, "percent_of_heat": 1.1}, {"branch": 10, "at": "q = (1/15, 1/15, 1/3)", "equivalent_wavevectors": 12, "frequency_cm-1": 76, "speed_km_per_s": 4.8, "lifetime_ps": 30, "percent_of_heat": 1.1}], "heat_capacity_weighted_anharmonic_linewidth_percent_of_frequency": 0.37, "cubic_forces_at_classical_thermal_displacements_percent_of_harmonic": 16, "four_phonon_percent_of_heat_carrying_phonons_scattering": 9, "tunnelling_percent_of_conductivity": 0}, "structure": {"cell": {"a": 3.2, "c": 25.322}, "sites": [["W", "1a", 0, 0, 0], ["W", "1b", 0, 0, 0.5], ["W", "2h", "1/3", "2/3", 0.2457], ["Se", "2h", "1/3", "2/3", 0.4328], ["S", "2g", 0, 0, 0.1844], ["S", "2g", 0, 0, 0.307], ["S", "2h", "1/3", "2/3", 0.0613]], "relaxed_in": "r²SCAN+rVV10", "starting_structure": "a calculated one from the Alexandria database"}, "ground_state": {"method": "r²SCAN+rVV10", "program": "dft", "energy_above_hull_meV_per_atom": 10, "magnetic_order": "none"}, "notes_on_the_results": {"notes": ["The conductivity would be 22% higher without four-phonon scattering, and 35% lower in the relaxation-time approximation. The rise without four-phonon scattering is more than those collisions' share suggests, partly since it rests on modes with little other scattering, which are sampled coarsely.", "Our own correction for the longest sound waves, which phono3py's mesh samples poorly, gives 2% of the conductivity.", "In its harmonic spectrum, by frozen waves, a mode at Γ or on the zone's boundary is too soft, beside the calculation's noise, to be sure of its frequency or that it's real.", "The remaining notes are on the crystal's structure and ground state.", "The crystal's relaxation began in space group P3m1 with 12 atoms in the primitive cell, and ended within 0.03 Å of the higher symmetry of space group P-6m2.", "At its size, the gap in r²SCAN+rVV10 is typically 20 to 40% too narrow, by our tests, and can be under half the real one."]}, "run_times": {"this_property": ["Drawing of randomly displaced supercells: 1 s on 4 vCPUs (Intel Xeon).", "r²SCAN+rVV10 single point, 94 runs: from 7 s (36 atoms, 10 k-points) to 30 s (60 atoms, 15 k-points) on 16 vCPUs (AMD EPYC), summing to 21 min.", "r²SCAN DFPT permittivity and Born charges with their ground state (12 atoms, 200 k-points, 200-point k-mesh for the density and further k-points of its own for the field's response): 34 s on 16 vCPUs (AMD EPYC).", "phono3py and FourPhonon, phonon Boltzmann transport with three-phonon scattering and randomly sampled four-phonon processes, after a fit of force constants to given forces (12 atoms, 675 three-phonon q-points): 4.7 min on 16 vCPUs (AMD EPYC).", "Together these used 7.1 vCPU-hours."]}}